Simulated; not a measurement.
{"formula": "Ti2Rh9Pd", "space_group": "P4/mmm", "property": "relaxed structure and formation energy", "method": {"name": "r²SCAN", "program": "dft", "known_error": "On alloys and other crystals with few anions or none in our tests, it missed measured formation enthalpies by 0.05 eV per atom and volumes by 1.5% on average. Its competing phases and elements may have used any of our builds. Put on one zero, their energies agreed within 0.13 meV per atom in nine of ten, but about one magnetic run in fifty ended in another state."}, "notes": ["A learned potential took the relaxation's first steps, and DFT finished it. No distortion of lower symmetry was looked for, except any that an order of spins or orbitals brings, so the crystal may be unstable against one.", "The hull is built from a list of measured and predicted phases of these elements, in the same method. Most of those were relaxed by a learned potential and then loosely by DFT, which in a few left the potential's cell as it was.", "In our tests the cohesive energies of 22 transition metals missed by 0.4 eV per atom on average, and a compound carries its elements' errors in proportion.", "The states at the Fermi level are averaged over about 0.1 eV.", "A label such as Rh1 counts that element's sites, in the structure's order.", "The formation energy is relative to ω-Ti (lower in r²SCAN than its usual form), fcc Rh and fcc Pd (ferromagnetic in r²SCAN, unlike the real metal; the moments lower that metal by about 10 meV per Pd atom).", "Our list of phases has no other structure of this formula, so none was compared."], "structure": {"cell": {"a": 3.818, "c": 11.504}, "sites": [["Ti", "2g", 0, 0, 0.3339], ["Rh", "1c", 0.5, 0.5, 0], ["Rh", "2e", 0, 0.5, 0.5], ["Rh", "2h", 0.5, 0.5, 0.3343], ["Rh", "4i", 0, 0.5, 0.1698], ["Pd", "1a", 0, 0, 0]], "relaxed_in": "r²SCAN", "before_relaxation": {"source": "a calculated one from the Alexandria database", "space_group": "P4/mmm", "cell": {"a": 3.856, "c": 11.598}, "sites": [["Ti", "2g", 0, 0, 0.3343], ["Rh", "1c", 0.5, 0.5, 0], ["Rh", "2e", 0, 0.5, 0.5], ["Rh", "2h", 0.5, 0.5, 0.3342], ["Rh", "4i", 0, 0.5, 0.1698], ["Pd", "1a", 0, 0, 0]]}}, "values": {"formation_energy_eV_per_atom": -0.432, "energy_above_hull_meV_per_atom": 31, "cohesive_energy_eV_per_atom": 5.63, "band_gap_eV": 0.0, "states_at_fermi_level_per_eV_per_atom": 0.87, "unenhanced_sommerfeld_coefficient_mJ_per_K2_per_mol_of_atoms": 2.04, "density_g_per_cm3": 11.17, "volume_Å3_per_atom": 13.97, "magnetic_order": "none", "dimensions_of_bonding": 3, "is_polar": false, "nearest_neighbours_Å": {"Ti–Rh": 2.68, "Rh–Rh": 2.69, "Rh–Pd": 2.7}, "neighbours": {"Ti": "12 Rh (4 at 2.68 and 8 at 2.70 Å) [cuboctahedron]", "Rh1": "4 Pd at 2.70 Å and 8 Rh at 2.73 Å [cuboctahedron]", "Rh2": "8 Rh at 2.70 Å and 4 Ti at 2.70 Å [cuboctahedron]", "Rh3": "8 Rh (4 at 2.69 and 4 at 2.70 Å) and 4 Ti at 2.70 Å [cuboctahedron]", "Rh4": "2 Ti at 2.68 Å, 8 Rh (2 at 2.69, 4 at 2.70 and 2 at 2.73 Å) and 2 Pd at 2.73 Å [cuboctahedron]", "Pd": "12 Rh (4 at 2.70 and 8 at 2.73 Å) [cuboctahedron]"}, "shortest_distances_of_other_pairs_Å": {"Ti–Ti": 3.82, "Pd–Pd": 3.82, "Ti–Pd": 3.84}, "lowest_mixture_of_other_formulas": [{"formula": "TiRh7", "space_group": "Fm-3m", "share_of_atoms": 0.562, "formation_energy_eV_per_atom": -0.354, "structure_is_from": "Alexandria"}, {"formula": "TiRh3", "space_group": "Pm-3m", "share_of_atoms": 0.344, "formation_energy_eV_per_atom": -0.671, "structure_is_from": "the Materials Project"}, {"formula": "TiPd8", "space_group": "I4/mmm", "share_of_atoms": 0.094, "formation_energy_eV_per_atom": -0.357, "structure_is_by_analogy": true}], "energy_above_that_mixture_meV_per_atom": 31}, "notes_on_the_results": {"notes": ["No lower state came from starting with parallel or opposed spins."]}, "run_times": {"relaxation_and_ground_state": ["The learned potential PET-MAD, first guess at the structure, which DFT may not use (12 atoms): 16 s on 4 vCPUs (AMD EPYC).", "r²SCAN single point, 11 runs (12 atoms): from 10 s (243 k-points, light settings) to 37 s (243 k-points, spin-polarised, light settings) on 4 vCPUs (Intel Xeon), summing to 4.0 min.", "r²SCAN single point, 2 runs (24 atoms, spin-polarised, light settings): 18 s (98 k-points) and 30 s (100 k-points) on 16 vCPUs (Intel Xeon).", "r²SCAN relaxation, 2 runs (12 atoms): 11 s (256 k-points, 5 steps) and 11 s (486 k-points, 4 steps) on 16 vCPUs (Intel Xeon).", "r²SCAN single point with band energies (12 atoms, 256 k-points, bands at 126 k-points): 19 s on 16 vCPUs (Intel Xeon).", "Together these used 41 vCPU-minutes."]}}